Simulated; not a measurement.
{"formula": "CdHf(PO4)2", "space_group": "C2/m", "property": "effective masses", "method": {"name": "r²SCAN without spin–orbit coupling or phonons, as the bare bands' conductivity masses, averaged over each edge's carriers at 300 K", "program": "The DFT code and BoltzTraP2 26.3.1", "known_error": "In our tests against HSE06 with spin–orbit coupling, r²SCAN's mean masses were 8% off for the electrons of 12 semiconductors and 13% off for the holes of nine, which were mostly too light."}, "notes": ["A carrier's mass is the harmonic mean over directions.", "The distance to the next band is the least at one k-point, among the states within 0.1 eV of the edge.", "Coordinates of k are in the reciprocal axes of the conventional cell.", "The remaining notes are on the crystal's structure and ground state.", "The gap in r²SCAN is typically 20 to 30% too narrow, by our tests."], "structure": {"cell": {"a": 8.255, "b": 5.374, "c": 7.025, "beta": 93.1}, "sites": [["Cd", "2a", 0, 0, 0], ["Hf", "2c", 0, 0, 0.5], ["P", "4i", 0.3458, 0, 0.2614], ["O", "4i", 0.2343, 0, 0.4292], ["O", "4i", 0.2565, 0, 0.0694], ["O", "8j", 0.044, 0.2648, 0.7162]], "relaxed_in": "r²SCAN", "starting_structure": "a calculated one from the Alexandria database"}, "values": {"electron_mass_mₑ": 0.65, "electron_masses_by_direction_mₑ": {"at 17° from [101]": 0.52, "at 8° from [10−1]": 0.71, "along b": 0.77}, "electron_density_of_states_mass_mₑ": 0.63, "effective_density_of_conduction_states_at_300_K_per_cm3": 1.3e+19, "conduction_bottom_at": "Γ", "distance_to_the_next_conduction_band_eV": 0.8, "hole_mass_mₑ": 3.0, "hole_masses_by_direction_mₑ": {"along b": 1.5, "at 11° from the normal to the bc plane": 4.7, "at 11° from c": 7.3}, "hole_density_of_states_mass_mₑ": 3.4, "effective_density_of_valence_states_at_300_K_per_cm3": 1.6e+20, "valence_top_at": "zone-boundary point k = (1, 0, 0)", "distance_to_the_next_valence_band_eV": 0.24}, "ground_state": {"method": "r²SCAN", "program": "dft", "energy_above_hull_meV_per_atom": 27, "magnetic_order": "none"}, "run_times": {"this_property": ["r²SCAN single point with band energies (12 atoms, 64 k-points, bands at 101 k-points): 24 s on 4 vCPUs (Intel Xeon).", "r²SCAN single point with band energies, 4 runs (12 atoms, 64 k-points): from 10 s (bands at 256 k-points) to 16 s (bands at 320 k-points) on 16 vCPUs (Intel Xeon), summing to 47 s.", "BoltzTraP2, band interpolation and Boltzmann transport (12 atoms, 3 bands, 610 irreducible k-points): 8 s on 4 vCPUs (AMD EPYC).", "Together these used 15 vCPU-minutes."]}}